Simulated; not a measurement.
{"formula": "Ba5Bi4", "space_group": "Cmce", "property": "refractive index and optical absorption", "method": {"name": "r²SCAN+rVV10 by independent particles, moved to HSE06's gap, without excitons, local fields, phonons or spin–orbit coupling", "program": "dft", "known_error": "In our tests on 54 crystals with direct gaps over 1.2 eV, it missed the refractive index measured below the gap by 3% on average, while Abbe numbers were about a quarter too high, and absorption near the edge was often only half the measured."}, "notes": ["If p, d or f levels of Bi form a band edge, spin–orbit coupling mixes them, which can brighten a weak or forbidden transition, though not one that parity forbids, and can shrink the spread between polarisations.", "Coordinates of k are in the reciprocal axes of the conventional cell.", "The remaining notes are on the crystal's structure and ground state.", "The ground state's two gaps alone don't show whether spin–orbit coupling has inverted the bands.", "Without spin–orbit coupling, the gap in r²SCAN+rVV10 of a compound of Pb, Bi or Po can be far wider than the real one, as it is in PbTe and Bi₂Te₃.", "With spin–orbit coupling a gap in r²SCAN+rVV10 is usually too narrow, unless the bands are inverted, so it needn't be nearer the real one than the gap without."], "caution": "Some of these results are doubtful; see the notes after them.", "structure": {"cell": {"a": 18.035, "b": 9.2, "c": 9.244}, "sites": [["Ba", "4a", 0, 0, 0], ["Ba", "16g", 0.146, 0.1689, 0.335], ["Bi", "8d", 0.199, 0, 0], ["Bi", "8f", 0, 0.1175, 0.6176]], "relaxed_in": "r²SCAN+rVV10", "starting_structure": "a guess, made by putting other elements into another crystal's structure, and relaxing or resizing it with learned potentials"}, "values": {"refractive_index_at_long_wavelengths": 3.37, "electronic_permittivity": 11.4, "refractive_index_at_589_nm": 3.75, "refractive_index_at_589_nm_by_polarisation": {"along a": 3.83, "along b": 3.67, "along c": 3.76}, "birefringence_at_long_wavelengths": 0.019, "birefringence_at_589_nm": 0.162, "abbe_number": null, "onset_of_direct_absorption_at_1_per_μm_eV": 0.87, "onset_above_band_gap_eV": 0.45, "onset_of_direct_absorption_at_10_per_μm_eV": 1.52, "direct_absorption_at_589_nm_per_μm": 35, "efficiency_of_an_ideal_solar_cell_0.5_μm_thick_by_direct_absorption_percent": 7.8}, "ground_state": {"method": "r²SCAN+rVV10", "program": "dft", "energy_above_hull_meV_per_atom": 0, "magnetic_order": "none"}, "notes_on_the_results": {"notes": ["Every transition is moved up by 0.23 eV, which makes the least direct gap 0.78 eV, as in HSE06. The band gap in HSE06 is 0.41 eV, and without phonons nothing is absorbed between the two.", "The transition across r²SCAN+rVV10's least direct gap, at a point near k = (0, 0.33, 0), is weak: its Kane energy 2|p|²/m is 0.01 eV, as a mean over polarisations (0.00 along a, 0.00 along b and 0.03 along c). The first transition at that point whose mean Kane energy is 1 eV or more lies 1.27 eV higher.", "Some polarisation reaches 1 per μm at 0.85 eV, and at 0.95 eV all of them do, a spread of 0.10 eV. By axis, it is first reached at 0.85 eV along a, 0.94 eV along b and 0.95 eV along c.", "Up to 8 eV, the mean ε₂, smoothed by 0.1 eV, has peaks of 12 at 2.1 eV, 13 at 2.8 eV and 11 at 3.5 eV.", "Light of 589 nm lies above the direct gap, so the index there is the real part of a complex one, which we haven't tested and which can change fast with the wavelength. The mean index doesn't rise from 656 nm to 486, where it is 4.22 and 3.50, so it has no Abbe number.", "Sunlight (AM1.5G) offers 66.9 mA/cm² above the band gap of 0.41 eV, of which a film 500 nm thick on a mirror, with no reflection at its front, absorbs 52.4 by direct transitions. With only the radiative loss of a perfect absorber with that gap, a film's efficiency would be 7.8%.", "Spin–orbit coupling, which is left out, narrows the least direct gap by 0.26 eV, and may move the onsets by as much. A solar cell's efficiency could be far from this one.", "Spin–orbit coupling may invert these bands, which would make this spectrum's edge false.", "The onsets share the error of HSE06's gap. In our tests on 27 semiconductors to which it gave under 1 eV, HSE06 missed the measured gap by 0.2 eV on average."]}, "run_times": {"this_property": ["HSE06 single point with band energies, 3 runs (18 atoms, 3×3×3 k-mesh): from 48 s (bands at 7 k-points) to 63 s (bands at 8 k-points) on 32 vCPUs (Intel Xeon), summing to 2.8 min.", "r²SCAN+rVV10 single point with independent-particle optics (18 atoms, 48 k-points, 24-point k-mesh for the optics, 287 bands, k·p interpolation between the k-points): 3.6 min on 16 vCPUs (Intel Xeon).", "r²SCAN+rVV10 single point with independent-particle optics (18 atoms, 48 k-points, 1 k-point for the optics, 83 empty bands): 54 s on 16 vCPUs (Intel Xeon).", "Together these used 2.7 vCPU-hours."]}}